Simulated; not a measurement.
{"formula": "WFe2B", "space_group": "Cmcm", "property": "relaxed structure and formation energy", "method": {"name": "r²SCAN", "program": "dft", "known_error": "On magnetic metals in our tests, it missed measured formation enthalpies by 0.08 eV per atom and volumes by 2% on average. Its competing phases and elements may have used any of our builds. Put on one zero, their energies agreed within 0.13 meV per atom in nine of ten, but about one magnetic run in fifty ended in another state."}, "notes": ["A learned potential took the relaxation's first steps, and DFT finished it. No distortion of lower symmetry was looked for, except any that an order of spins or orbitals brings, so the crystal may be unstable against one.", "The values with spin–orbit coupling rest on a further run, with no atom moved and the spins started along c. All the others leave it out.", "The hull is built from a list of measured and predicted phases of these elements, in the same method. Most of those were relaxed by a learned potential and then loosely by DFT, which in a few left the potential's cell as it was.", "In our tests the cohesive energies of 22 transition metals missed by 0.4 eV per atom on average, and a compound carries its elements' errors in proportion.", "The states at the Fermi level are averaged over about 0.1 eV.", "The formation energy is relative to bcc W, ferromagnetic bcc Fe and α-rhombohedral B.", "Our list of phases has no other structure of this formula, so none was compared.", "r²SCAN puts the magnetic metals Cr, Fe and Co too low in energy beside many of their compounds, so one that has been made can seem unstable, most of all where that element is among its competing phases. In our tests, the formation energies of CoSb, Co₂P, Zr₂Co, HfCo₂, FeGe, FeSi and Cr₃Si lay about 0.1 to 0.2 eV per atom above measured ones, but those of Pt's alloys with Cr or Fe (CrPt₃, FePt, FePt₃ and Fe₃Pt) lay about as far below.", "r²SCAN can give a metal moments that are too large, or that the real one lacks, and can choose the wrong order."], "values": {"formation_energy_eV_per_atom": -0.176, "energy_above_hull_meV_per_atom": 61, "cohesive_energy_eV_per_atom": 6.05, "band_gap_eV": 0.0, "states_at_fermi_level_per_eV_per_atom": 0.42, "unenhanced_sommerfeld_coefficient_mJ_per_K2_per_mol_of_atoms": 0.99, "density_g_per_cm3": 11.96, "volume_Å3_per_atom": 10.64, "magnetic_order": "antiferromagnetic", "kind_of_order_is_decided_in_this_method": true, "net_moment_μB_per_formula_unit": 0.0, "formation_energy_with_spin_orbit_eV_per_atom": -0.166, "band_gap_with_spin_orbit_eV": 0.0, "states_at_fermi_level_with_spin_orbit_per_eV_per_atom": 0.42, "dimensions_of_bonding": 3, "is_polar": false, "nearest_neighbours_Å": {"Fe–B": 2.12, "W–B": 2.35}, "neighbours": {"W": "3 B (2 at 2.35 and 1 at 2.45 Å), 10 Fe (4 at 2.63, 4 at 2.64 and 2 at 2.84 Å) and 2 W at 3.01 Å", "Fe": "3 B (2 at 2.12 and 1 at 2.27 Å), 4 Fe (2 at 2.42, 1 at 2.59 and 1 at 2.62 Å) and 5 W (2 at 2.63, 2 at 2.64 and 1 at 2.84 Å)", "B": "6 Fe (4 at 2.12 and 2 at 2.27 Å) and 3 W (2 at 2.35 and 1 at 2.45 Å)"}, "lowest_mixture_of_other_formulas": [{"formula": "W2FeB2", "space_group": "P4/mbm", "share_of_atoms": 0.625, "formation_energy_eV_per_atom": -0.378, "structure_is_from": "the Materials Project"}, {"formula": "Fe", "share_of_atoms": 0.375}], "energy_above_that_mixture_meV_per_atom": 61}, "structure": {"cell": {"a": 3.014, "b": 8.503, "c": 6.641}, "sites": [["W", "4c", 0, 0.0573, 0.25], ["Fe", "8f", 0, 0.3533, 0.053], ["B", "4c", 0, 0.7691, 0.25]], "relaxed_in": "r²SCAN", "before_relaxation": {"source": "a calculated one from the Alexandria database", "space_group": "Cmcm", "cell": {"a": 3.025, "b": 8.521, "c": 6.544}, "sites": [["W", "4c", 0, 0.0597, 0.25], ["Fe", "8f", 0, 0.3556, 0.056], ["B", "4c", 0, 0.7701, 0.25]]}}, "notes_on_the_results": {"notes": ["The relaxed crystal is itself among the listed phases, one from Alexandria."]}, "run_times": {"relaxation_and_ground_state": ["The learned potential PET-OMat, first guess at the structure, which DFT may not use (8 atoms): 12 s on 4 vCPUs (AMD EPYC).", "r²SCAN single point, 9 runs (8 atoms): from 8 s (120 k-points, spin-polarised) to 20 s (600 k-points, spin-polarised, light settings) on 4 vCPUs (AMD EPYC), summing to 2.1 min.", "r²SCAN single point, 14 runs (spin-polarised): from 8 s (8 atoms, 432 k-points, light settings) to 20 s (16 atoms, 540 k-points) on 16 vCPUs (AMD EPYC), summing to 2.9 min.", "r²SCAN relaxation, 4 runs (spin-polarised): from 17 s (8 atoms, 432 k-points, 7 steps) to 23 s (16 atoms, 240 k-points, 7 steps) on 16 vCPUs (AMD EPYC), summing to 77 s.", "r²SCAN single point with band energies (16 atoms, 540 k-points, bands at 244 k-points, spin-polarised): 37 s on 16 vCPUs (AMD EPYC).", "r²SCAN single point with density of states (16 atoms, 180 k-points, 1,440-point k-mesh for the density of states, spin-polarised): 23 s on 16 vCPUs (AMD EPYC).", "r²SCAN+SOC single point with density of states (16 atoms, 180 k-points, 1,440-point k-mesh for the density of states): 92 s on 16 vCPUs (AMD EPYC).", "Together these used 1.9 vCPU-hours."]}}